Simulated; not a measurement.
{"formula": "Sr2MgSb2", "space_group": "Cmc2_1", "property": "dielectric response", "method": {"name": "r²SCAN perturbation theory for the field, and r²SCAN+rVV10 finite displacements for the vibrations, at 0 K", "program": "dft", "known_error": "In our tests against measurements, in r²SCAN, electronic permittivities of main-group and closed-shell compounds were typically 4% too high (65 crystals), and static ones under 20 were 4% off (85, mostly measured at room temperature)."}, "notes": ["In our tests on crystals that have gaps under 1.5 eV and no Pb or Bi, the electronic permittivity was up to 40% off.", "The indices and the reflectance, at normal incidence, hold well below the gap and above the vibrations, and the polarisability is by Clausius and Mossotti's relation. A single permittivity is a mean over directions, and the single index and the reflectance follow from the mean electronic permittivity. The principal indices are listed lowest first, and the birefringence is their spread.", "Tensors have x along a and y in the plane of a and b, and a Born tensor is that of the atom at its site's listed position, with a row for each direction of the field. An element's sites are numbered in the structure's order.", "The listed frequencies are harmonic, at Γ and transverse, with each degenerate set given once. Stability away from Γ wasn't calculated.", "The static permittivity is for a cell that keeps its shape, so it leaves out any part from a piezoelectric strain.", "The values leave out spin–orbit coupling.", "The remaining notes are on the crystal's structure and ground state.", "Without spin–orbit coupling, a narrow gap in r²SCAN+rVV10 of a compound of Sb, Te, Hg or Tl can be too wide as well as too narrow.", "With spin–orbit coupling a gap in r²SCAN+rVV10 is usually too narrow, so it needn't be nearer the real one than the gap without."], "caution": "Some of these results are doubtful; see the notes after them.", "values": {"static_permittivity": 14.2, "electronic_permittivity": 8.34, "ionic_permittivity": 5.82, "refractive_index": 2.89, "principal_refractive_indices": [2.862, 2.875, 2.929], "birefringence": 0.067, "reflectance_below_the_gap": 0.236, "electronic_polarisability_Å3_per_formula_unit": 28.6, "static_permittivity_tensor": [[13.8, 0, 0], [0, 14.3, 0], [0, 0, 14.3]], "electronic_permittivity_tensor": [[8.58, 0, 0], [0, 8.19, 0], [0, 0, 8.27]], "born_charges_e": [{"site": "Sr1", "mean": 2.02, "tensor": [[2.29, 0, 0], [0, 1.5, -0.17], [0, -0.12, 2.28]]}, {"site": "Sr2", "mean": 2.41, "tensor": [[2.34, 0, 0], [0, 2.95, -0.4], [0, -0.45, 1.93]]}, {"site": "Mg", "mean": 1.67, "tensor": [[1.95, 0, 0], [0, 1.45, -0.1], [0, 0.15, 1.62]]}, {"site": "Sb1", "mean": -3.04, "tensor": [[-3.29, 0, 0], [0, -3.12, -0.21], [0, -0.04, -2.69]]}, {"site": "Sb2", "mean": -3.07, "tensor": [[-3.28, 0, 0], [0, -2.78, 0.43], [0, 0.2, -3.14]]}], "infrared_active_frequencies_cm-1": [61, 66, 76, 79, 80, 91, 106, 107, 108, 113, 119, 125, 125, 129, 133, 136, 141, 168, 198, 240, 246, 257], "permittivity_that_each_adds": [0.13, 0.07, 0.0, 0.26, 0.06, 0.17, 0.43, 0.19, 0.22, 0.05, 0.22, 0.07, 1.04, 0.64, 0.02, 1.21, 0.13, 0.43, 0.01, 0.14, 0.04, 0.3], "other_optical_frequencies_cm-1": [68, 95, 109, 112, 258], "highest_polar_longitudinal_frequency_cm-1": 272}, "structure": {"cell": {"a": 4.766, "b": 17.834, "c": 7.938}, "sites": [["Sr", "4a", 0, 0.0293, 0], ["Sr", "4a", 0, 0.2027, 0.3264], ["Mg", "4a", 0, 0.4051, 0.1545], ["Sb", "4a", 0, 0.1713, 0.7423], ["Sb", "4a", 0, 0.4364, 0.7891]], "relaxed_in": "r²SCAN+rVV10", "starting_structure": "a calculated one, made by putting other elements into a structure from the Materials Project or the Crystallography Open Database and relaxing it with the learned potential PET-OMat"}, "ground_state": {"method": "r²SCAN+rVV10", "program": "dft", "energy_above_hull_meV_per_atom": 0, "magnetic_order": "none"}, "notes_on_the_results": {"notes": ["The least direct gap is only 1.40 eV in r²SCAN+rVV10, whose gaps are usually too narrow, so the electronic permittivity and the figures that grow with it may be too large. In our tests r²SCAN's ε∞ was 7% above measurement in GaAs, but 29% in Cu₂O, whose band edge has d states.", "Of the 5.82 that the ions add to the mean permittivity, 1.21 comes from the vibration at 136 cm⁻¹ (kinetic energy 57% Sr and 43% Sb), 1.04 from that at 125 cm⁻¹ (61% Sr and 39% Sb) and 0.64 from that at 129 cm⁻¹ (54% Sr and 42% Sb). The lowest vibration that adds 0.1 or more is at 61 cm⁻¹ (67% Sb and 31% Sr), and adds 0.13. The polar vibrations' mean frequency, weighted by what each adds and taken over inverse squares, is 118 cm⁻¹.", "The lowest optical vibration's kinetic energy is 67% Sb and 31% Sr, and the highest one's 90% Mg."]}, "run_times": {"this_property": ["r²SCAN+rVV10 finite-difference Γ-point phonons with their ground state (10 atoms, 80 k-points): 1.8 min on 16 vCPUs (AMD EPYC).", "r²SCAN DFPT permittivity and Born charges with their ground state (10 atoms, 80 k-points, 270-point k-mesh for the density and further k-points of its own for the field's response): 58 s on 16 vCPUs (AMD EPYC).", "Together these used 43 vCPU-minutes."]}}